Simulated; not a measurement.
{"formula": "LaYBi2", "space_group": "R-3m", "property": "electric field gradients and quadrupole couplings", "method": {"name": "r²SCAN+rVV10", "program": "dft", "known_error": "In our tests on 74 crystals, 83 quadrupole couplings of various elements lay typically 10% from the measured ones, and within 25% four times in five, though small ones can be far off."}, "notes": ["The gradients are for atoms at rest. Vzz is the tensor's principal value of largest size. A coupling is the size of eQVzz/h, for the isotope's tabulated quadrupole moment Q (Stone, IAEA, INDC(NDS)-0833, 2021, and for Bi arXiv:2503.19488). The gradients are calculated with harder PAW data than usual, which can change the gradients at elements other than Bi by about a tenth.", "Spin–orbit coupling is left out, which can move the gradients at and beside Bi. In our tests it moved some heavy elements' by next to nothing, and Bi's in Bi₂Se₃ by over half."], "caution": "Some of these results are doubtful; see the notes after them.", "structure": {"cell": {"a": 4.573, "c": 22.327}, "sites": [["La", "3a", 0, 0, 0], ["Y", "3b", 0, 0, 0.5], ["Bi", "6c", 0, 0, 0.2458]], "relaxed_in": "r²SCAN+rVV10", "starting_structure": "a calculated one from the Alexandria database"}, "values": {"sites": {"La": {"Vzz_1e21_V_per_m2": 0.61, "asymmetry": 0.0, "isotope": "139La", "quadrupole_coupling_size_MHz": 3.03, "highest_NQR_line_MHz": 0.649}, "Y": {"Vzz_1e21_V_per_m2": -0.2, "asymmetry": 0.0}, "Bi": {"Vzz_1e21_V_per_m2": 0.11, "asymmetry": 0.0, "Vzz_axis": "along c", "isotope": "209Bi", "quadrupole_coupling_size_MHz": 1.1, "highest_NQR_line_MHz": 0.184}}}, "ground_state": {"method": "r²SCAN+rVV10", "program": "dft", "energy_above_hull_meV_per_atom": 5, "magnetic_order": "none"}, "notes_on_the_results": {"notes": ["By Löwdin's projections, Bi's p orbital along the axis of Vzz holds 1.30 electrons, and the two across it 1.31 each on average. These counts move charge from anions to cations, so they compare only between sites with like neighbours, and to about 0.03 electron. In our tests an imbalance of under 0.2 electron followed the gradient poorly.", "At La and Y, a coarser mesh of k-points may change the gradient by up to a quarter, or by 0.04 × 10²¹ V/m² where it is small.", "The remaining notes are on the crystal's structure and ground state.", "Spin–orbit coupling takes the ground state's density of states at the Fermi level from 0.11 to 0.16 per eV per atom."]}, "run_times": {"this_property": ["r²SCAN+rVV10 single point with electric field gradients, 2 runs (4 atoms, 800 eV cutoff): 24 s (2,916 k-points) and 52 s (8,000 k-points) on 16 vCPUs (AMD EPYC).", "r²SCAN+rVV10 single point (4 atoms, 1,728 k-points): 25 s on 4 vCPUs (AMD EPYC).", "Together these used 22 vCPU-minutes."]}}